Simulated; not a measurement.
{"step": "AlI3* → AlI2* + I*", "covered_by": "CH2CHCH2*, 3 in the cell, or 3.3 a nm²", "face": "CoAl(110)", "about": "Part of a network of reactions for the thermal atomic layer deposition of CoAl on itself. The slab was cut from the crystal at rev-vdW-DF2's lattice (a = 2.839 Å), and is 6.2 Å thick, with its lowest 50% of atoms held and Al and Co outermost. It's the face that NiAl and RhAl have lowest in rev-vdW-DF2, and its surface energy is 5% above that of CoAl's own lowest, (210), at the middle of the film's range of chemical potentials. In rev-vdW-DF2's tests of this slab with Cl, CO and an adatom, a finer k-mesh than the energies' moved an energy of adsorption by up to 0.02 eV (0.8%), a wider cell (where the site was the same) by 0.006 eV (0.3%), and more held layers by 0.04 eV (1.9%), where the percentages are of those energies' mean size. The clean slab has no moment in rev-vdW-DF2, but r²SCAN+rVV10 has a magnetic state that is 41 meV an atom lower, which isn't used.", "method": "Plane-wave PAW DFT in our DFT code. rev-vdW-DF2 made the structures and vibrations, from starts that learned potentials proposed, and r²SCAN+rVV10, optB88-vdW and RPBE are single points on those structures. optB88-vdW is close kin to rev-vdW-DF2, so their agreement shows little. RPBE has no dispersion, so it binds large fragments too weakly, to the slab and to each other. A star marks what is adsorbed. Energies are electronic, with no zero-point energy unless they say so. PET-MAD ran with D3 dispersion. The slab is Al32Co32, with its lowest 32 atoms held, in a cell of 0.91 nm² by 25 Å, with a dipole correction. Its k-mesh is 2×2 shifted for structures and 3×3 shifted for energies, which are extrapolated from a Gaussian smearing of 0.2 eV. Each energy had a search for lower electronic states. rev-vdW-DF2's also tested for a magnet, and the other methods have spin only where it found one. In a bond or a structure the slab's atoms are marked (s) and the layer's (l), and z is from the slab's highest atom under the layer alone. Atoms count as bonded within 1.22 times the sum of their covalent radii plus 0.1 Å, and hollows of different stacking aren't told apart. Wavenumbers are with the slab held still, so by the reduced mass the stretch of a bond to one of its atoms is too low, by up to about half where that atom is much the lighter. The layer is held still too, so the stretch of a heavy atom's bond to one of its light atoms can be several times too low. The layer's copies are spectators, and whatever the equation names is added to them. Every structure has that same count, which stay whole on the slab but are arranged anew, and its energy is taken against the layer alone, as its own search arranged it, which needn't be the lowest way. What is added can squeeze the spectators into the rest of a small cell, which can cost more than on a wide face at this coverage. Only a metal atom that is added, bare or in a complex, may bond to spectators, and not if one of its ligands is their like. Any other bond to one counts as another species, and so as another step. Whether such a layer would form, or last at a process's temperature, isn't tested here. Each reactant and product is at its lowest found, in a cell of its own with the whole layer. But AlI3* was sought by landing the free molecule, so a lower form may lie behind a barrier. A path may pass through such a form, and the values still count from the given one.", "the_layer_alone_in_rev-vdW-DF2": {"copies_by_their_bonds": {"C to 1 Co (×3)": 2, "C to 1 Al and 1 Co; C to 1 Co (×2)": 1}}, "search": "The learned potential PET-MAD began 18 scans and 40 guesses with the bonds half made, tried tops in 64 further arrangements of the spectators, and refined the lowest. DFT tried 2 of its lowest paths, and a lower one may exist. Moves between sites, of the spectators too, are taken to be faster than the step.", "known_errors": ["Against 15 barriers of small molecules on Ru, Rh, Ir and NiAl, derived from measurements (three are those of functionals that match molecular beams, one of them RPBE), the mean absolute error was 0.41 eV (46% of the mean size) in rev-vdW-DF2, 0.50 (55%) in r²SCAN+rVV10, 0.35 (39%) in optB88-vdW and 0.16 (18%) in RPBE. On average rev-vdW-DF2 put the 7 from the gas 0.56 eV (77%) too low, the 5 splittings on the surface 0.29 eV (31%) too low and the 3 recombinations 0.28 eV (22%) too high. In rev-vdW-DF2, 29 differences between them of over 0.2 eV (0.87 on average) were 58% off, and 86% had the right sign. So rev-vdW-DF2 missed our pass mark (0.2 eV and 25%, with differences under 50% off and 85% right in sign). RPBE met it. Trends between faces are barely tested. No measured case had a halogen, a precursor or a large ligand, or was on Mo or a silicide.", "In all 26 whole reactions that were checked against tabulated enthalpies (of metal halides, carbonyls and RuO₄), all four methods put the way from the gaseous precursor to the film too far uphill, by a mean 1.6 to 1.9 eV a molecule (47% to 57% of the mean size). Their spread doesn't show this error, and how it's shared among the steps is unknown.", "That check is of clean faces. Among spectators only two values were checked, water's binding among O on Ru and CO's barrier to burning among O on Rh (with 0.44 of a layer, against the measured 0.5), and the mean absolute error was 0.18 eV (20% of the mean size) in rev-vdW-DF2, 0.33 (37%) in r²SCAN+rVV10, 0.18 (21%) in optB88-vdW and 0.27 (30%) in RPBE. These are too few for a pass.", "A lower arrangement may exist. A fragment that is no step's reactant has seldom had such a start.", "Of 161 random states and tops on covered faces, a search twice as long from another seed found one lower by over 0.1 eV for 29 (18%), by 1.12 eV at most, and only a higher one for 25. It found one for 1 of the 2 that had none.", "In 14 random cases with no spin in the narrower cells, VASP's r²SCAN+rVV10 gave the saddles' heights over their two ends within 0.008 eV of this program's on average (1.0% of their mean size), and 0.04 eV at worst."], "outcome": "The top is a saddle that was converged on DFT's forces, with a negative curvature along its mode. DFT relaxations from its two sides gave the structures before and after it. Those could stop at 0.05 eV/Å, so either may be a shelf and no true minimum. The Al–I distance is already 3.29 Å in the minimum before this saddle, which is past what counts as a bond. DFT also followed that first stretch, and its top lies 0.12 eV lower in rev-vdW-DF2, though that is no converged saddle.", "top_above_the_reactants_eV": {"covered": {"rev-vdW-DF2": 1.33, "r²SCAN+rVV10": 1.27, "optB88-vdW": 1.38, "RPBE": 1.47, "range": "0.20 eV, 15% of their mean size (0.11 eV without RPBE)"}, "clean": {"rev-vdW-DF2": 0.13, "r²SCAN+rVV10": 0.19, "optB88-vdW": 0.08, "RPBE": 0.11}}, "top_above_the_free_molecule_eV": {"covered": {"rev-vdW-DF2": -0.7, "r²SCAN+rVV10": -1.25, "optB88-vdW": -0.54, "RPBE": 1.63, "range": "2.88 eV, 280% of their mean size (0.71 eV without RPBE)", "signs": "differ, but only by RPBE's"}, "clean": {"rev-vdW-DF2": -3.43, "r²SCAN+rVV10": -3.71, "optB88-vdW": -3.27, "RPBE": -1.98}}, "rise_of_the_top_from_the_clean_face_eV": {"rev-vdW-DF2": 2.73, "r²SCAN+rVV10": 2.46, "optB88-vdW": 2.73, "RPBE": 3.61, "range": "1.15 eV, 40% of their mean size (0.27 eV without RPBE)", "signs": "agree"}, "entrance": "PET-MAD pressed the molecule through the layer onto the slab and lifted it off in several ways, and DFT relaxed only the highest point of the lowest one or two, with the height of its centre held and springs that keep its bonds from stretching far, which can raise it. A point whose layer then moved by over 0.8 Å is passed over, so the easiest way in may be lower. It lay 4.6 Å from the slab, and at -0.41 eV against the free molecule in rev-vdW-DF2. So no clear barrier over the gas was seen, but the potential may hide one further in. The layer moved by up to 0.4 Å in that relaxation, so a point further in may lie higher.", "rates": {"about": "By transition-state theory, at kT/h over the highest in free energy of the top and the two sides, with no tunnelling, diffusion or count of equivalent paths. Where two fragments meet, a constant is per site, and is to be multiplied by both coverages. The adsorbate's atoms vibrate harmonically on a rigid slab, with imaginary modes and those under 50 cm⁻¹ raised to that, which understates the entropy of what is loosely bound. They leave out the layer's own vibrations and the entropy of its arrangements. The products apart have no energy here, so no rise to them is counted.", "°C": [200, 300, 400], "forward": {"rev-vdW-DF2_zero_point_change_to_the_top_eV": 0.01, "rev-vdW-DF2_prefactor_over_the_top_at_300_°C_per_s": "7.8e+11", "log10_rate_constant_per_s": {"rev-vdW-DF2": [-2.3, 0.1, 1.9], "r²SCAN+rVV10": [-1.6, 0.7, 2.4], "optB88-vdW": [-2.8, -0.3, 1.5], "RPBE": [-3.9, -1.1, 0.8], "range": [2.3, 1.8, 1.6], "range_without_RPBE": [1.2, 1.0, 0.9]}}, "from_the_gas": {"about": "Of an ideal gas that is trapped at every collision, and then either leaves or takes this step, on 15 sites a nm². It assumes a free way to where the path begins, which may be a ready hole in the layer, so the real chance may be orders of magnitude lower.", "collisions_per_site_and_s_at_10_Pa": [4000.0, 3600.0, 3400.0], "log10_chance_per_collision_if_the_way_in_is_free": {"rev-vdW-DF2": [-0.1, -0.5, -1.1], "r²SCAN+rVV10": [0.0, 0.0, 0.0], "optB88-vdW": [-0.9, -1.7, -2.2], "RPBE": [-24.0, -20.8, -18.5], "range": [24.0, 20.8, 18.5], "range_without_RPBE": [0.9, 1.7, 2.2]}}}, "in_rev-vdW-DF2": {"apart": {"AlI3*": "Al to 1 Al and 1 Co; I to 1 Co"}, "along_the_path": {"before": {"eV_against_the_top_on_the_structures_mesh": -0.12, "parting_Al1–I2_Å": 3.29, "bonded": "Al to 1 Al and 1 Co; I to 1 Al and 1 Co; I to 1 Co; Al to a spectator's C"}, "top": {"eV_against_the_top_on_the_structures_mesh": 0.0, "parting_Al1–I2_Å": 3.71, "bonded": "Al to 1 Al and 1 Co; I to 1 Al and 1 Co; I to 1 Co; Al to a spectator's C"}, "after": {"eV_against_the_top_on_the_structures_mesh": -0.89, "parting_Al1–I2_Å": 4.62, "bonded": "Al to 1 Al and 1 Co; I to 1 Al and 1 Co; I to 1 Co; Al to a spectator's C"}}, "at_the_top": {"bonds_to_the_slab_Å": {"Al1–Co(s)": [2.29], "Al1–Al(s)": [2.9], "I2–Co(s)": [2.59], "I2–Al(s)": [3.08], "I4–Co(s)": [2.72]}, "own_bonds_Å": {"Al1–I3": 2.57, "Al1–I4": 2.63}, "bader_charge_e": 0.26, "bader_charges_e": {"Al1": 1.88, "I2": -0.4, "I3": -0.69, "I4": -0.53}, "work_function_eV": {"the_layer_alone": 4.0, "with_it": 4.53}, "wavenumbers_cm-1": "40 45 52 66 80 90 96 108 116 259 274 372", "to_the_nearest_spectators_Å": ["Al1–C(l) 2.11", "I2–H(l) 2.56", "I4–H(l) 2.59"], "structure_Å": "Al1 0.00 0.00 2.12; I2 1.48 -3.40 2.37; I3 1.32 0.21 4.32; I4 -1.99 -1.63 2.65; Al(s) 0.71 -1.73 -0.10; Co(s) -0.10 0.60 -0.09; Co(s) 1.56 -4.03 -0.14; Co(s) -1.77 -1.74 -0.05; C(l) -1.11 1.79 2.06; H(l) 3.18 -1.59 1.75; H(l) -1.97 -4.19 2.24"}}, "notes": ["In RPBE the reactant lies above the free molecule at this structure, so barriers and rates from that state mean little there."], "doubts": ["Some of these results are doubtful; see the notes after them."], "notes_on_the_results": {"doubts": ["On PET-MAD 92 of 112 starts of AlI3* on the clean face broke up, so it may split as it lands. Its state is only the lowest that stayed whole.", "In AlI3* on the clean face one Al–I bond is 3.16 Å, against another's 2.51, so that ligand has nearly left.", "In AlI3* on the clean face one Al–I bond is 3.16 Å, against another's 2.51, so that ligand has nearly left.", "On a rigid slab the saddle has no imaginary mode, so its lowest one is left out of the rates."]}, "run_times": ["a search for a fragment's layers with the learned potential PET-MAD (128 atoms): 2,204 s on 16 vCPUs (AMD EPYC).", "anneals by molecular dynamics, and relaxations with a learned potential, and not DFT (88 atoms): 140 s on one shared H100.", "relaxations with a learned potential, and not DFT (88 atoms): 2 s on one shared H100.", "rev-vdW-DF2 relaxation of a slab in our DFT code, 4 runs (88 atoms): 90 to 140 s each on 16 vCPUs (AMD EPYC).", "rev-vdW-DF2 single point on a slab in our DFT code, with a search for lower electronic states, 3 runs (88 to 92 atoms): 59 to 1,190 s each on 16 vCPUs (AMD EPYC, Intel Xeon).", "a search for a fragment's poses with the learned potential PET-MAD (68 atoms): 641 s on 16 vCPUs (AMD EPYC).", "a search for a step's saddles with the learned potential PET-MAD, 2 runs (68 to 92 atoms): 794 to 2,533 s each on 16 vCPUs (AMD EPYC, Intel Xeon).", "a search for a fragment's poses among spectators with the learned potential PET-MAD (92 atoms): 627 s on 16 vCPUs (AMD EPYC).", "rev-vdW-DF2 search for a saddle and its ends in our DFT code, with the learned potential PET-MAD choosing the steps, 2 runs (92 atoms): 482 to 528 s each on 16 vCPUs (AMD EPYC, Intel Xeon).", "r²SCAN+rVV10 single point on a slab in our DFT code, with a search for lower electronic states, 2 runs (88 to 92 atoms): 133 to 353 s each on 16 vCPUs (AMD EPYC, Intel Xeon).", "optB88-vdW single point on a slab in our DFT code, with a search for lower electronic states, 2 runs (88 to 92 atoms): 56 to 233 s each on 16 vCPUs (AMD EPYC, Intel Xeon).", "RPBE single point on a slab in our DFT code, with a search for lower electronic states, 2 runs (88 to 92 atoms): 33 to 76 s each on 16 vCPUs (AMD EPYC, Intel Xeon).", "rev-vdW-DF2 force constants of an adsorbate by finite differences in our DFT code (92 atoms): 610 s on 16 vCPUs (Intel Xeon)."]}